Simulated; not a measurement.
{"formula": "Y2PdAgGa4", "space_group": "Amm2", "property": "plasma frequency and Fermi velocity", "method": {"name": "r²SCAN", "program": "The DFT code and BoltzTraP2 26.3.1", "known_error": "In our tests on 28 metals, its plasma frequencies missed the measured ones by 13% in the median and were mostly too high, most of all in the magnets Fe and FeSn, at 1.7 and 2.6 times the measured."}, "notes": ["BoltzTraP2 interpolated the bands from 240 irreducible k-points. The sums over the Fermi surface are at 300 K, without spin–orbit coupling. The plasma frequency is Drude's, unscreened. All electrons are taken to have one mean free path λ, which isn't calculated. Correlations that make electrons heavier are left out."], "values": {"plasma_frequency_eV": 3.38, "rms_fermi_velocity_1e5_m_per_s": 5.74, "resistivity_times_mean_free_path_1e-16_ohm_m2": 26.8, "lowest_plasma_frequency_eV": 2.85, "highest_plasma_frequency_eV": 3.64, "resistivity_times_mean_free_path_along_best_axis_1e-16_ohm_m2": 23.5, "resistivity_times_mean_free_path_along_worst_axis_1e-16_ohm_m2": 34.7}, "structure": {"cell": {"a": 6.561, "b": 4.476, "c": 10.208}, "sites": [["Y", "2a", 0, 0, 0], ["Y", "2b", 0.5, 0, 0.1826], ["Pd", "2a", 0, 0, 0.2911], ["Ag", "2b", 0.5, 0, 0.889], ["Ga", "4c", 0.193, 0, 0.7123], ["Ga", "4c", 0.2999, 0, 0.4677]], "relaxed_in": "r²SCAN", "starting_structure": "a calculated one from the Open Quantum Materials Database"}, "ground_state": {"method": "r²SCAN", "program": "dft", "energy_above_hull_meV_per_atom": 31, "magnetic_order": "none"}, "notes_on_the_results": {"notes": ["The plasma frequency is 3.64 eV along c, 3.59 along b and 2.85 along a, with a root mean square of 3.38. On their own k-mesh, these sums have 0.25 states per eV and atom at the Fermi level.", "The resistivity times λ is 23.5 × 10⁻¹⁶ Ω m² along b, 24.7 along c and 34.7 along a, with a harmonic mean of 26.8."]}, "run_times": {"this_property": ["r²SCAN single point with band energies (8 atoms, 288 k-points, bands at 108 k-points): 27 s on 4 vCPUs (AMD EPYC).", "r²SCAN single point with band energies, 2 runs (8 atoms, 288 k-points): 14 s (bands at 240 k-points) and 20 s (bands at 320 k-points) on 16 vCPUs (AMD EPYC).", "BoltzTraP2, band interpolation and Boltzmann transport, 2 runs (8 atoms, 5 bands): 7 s (108 irreducible k-points) and 8 s (240 irreducible k-points) on 4 vCPUs (AMD EPYC).", "Together these used 12 vCPU-minutes."]}}